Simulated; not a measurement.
{"formula": "CrZrSnO6", "space_group": "P4_2nm", "property": "magnetic ordering temperature, exchange couplings and magnons", "method": {"name": "r²SCAN+U (U = 1 eV on Cr) fit to collinear orders' energies, with a classical Monte Carlo", "program": "The DFT code and UppASD 6.0.2", "known_error": "On oxides and fluorides with a U it was mostly too low, and came within a quarter of the measured ordering temperature for 7 of 9 in our first test but only 1 of 11 in a second, where it gave 0.1 to 2 times the measured one, and it was far too high for a ferromagnetic iodide."}, "notes": ["The couplings are from the energies of collinear orders, with the relaxed crystal held. 14 runs were made, in cells of up to 36 atoms. The k-meshes have 50 to 100 points.", "The magnons are from linear spin-wave theory without anisotropy.", "The Curie–Weiss temperature is much rougher than an ordering temperature, and can have the wrong sign where couplings compete.", "A coupling's neighbours are the number of such pairs that an atom of its first site has, on average.", "With the same couplings, quantum spins S would have mean-field and Curie–Weiss temperatures (S + 1)/S times as large as these classical ones.", "With a U the couplings and magnons may still be too strong. Classical spins order too low, which can hide that in the temperature.", "The values leave out spin–orbit coupling.", "The remaining notes are on the crystal's structure and ground state.", "r²SCAN+U can choose the wrong magnetic order, or give one to a crystal that really has none."], "structure": {"cell": {"a": 4.687, "c": 9.4}, "sites": [["Cr", "2a", 0, 0, 0], ["Zr", "2a", 0, 0, 0.3301], ["Sn", "2a", 0, 0, 0.6668], ["O", "4c", 0.1878, 0.1878, 0.8427], ["O", "4c", 0.1925, 0.1925, 0.1573], ["O", "4c", 0.2126, 0.2126, 0.5017]], "relaxed_in": "r²SCAN+U (U = 1 eV on Cr)", "starting_structure": "a calculated one from the Alexandria database"}, "values": {"neel_temperature_K": 9.2, "mean_field_temperature_K": 12, "curie_weiss_temperature_K": 4.2, "model_keeps_the_order": true, "magnon_bandwidth_meV": 4.2, "fastest_magnon_speed_km_per_s": 0.85, "mean_spins_with_what_they_induce_μB": {"Cr": 2.0}, "chief_couplings": [{"pair": "Cr–Cr", "distance_Å": 4.69, "neighbours": 4, "spins": "opposed", "J_meV": -0.4}, {"pair": "Cr–Cr", "distance_Å": 5.75, "neighbours": 4, "spins": "parallel", "J_meV": 0.45}, {"pair": "Cr–Cr", "distance_Å": 5.75, "neighbours": 4, "spins": "opposed", "J_meV": 0.16}, {"pair": "Cr–Cr", "distance_Å": 6.63, "neighbours": 2, "spins": "parallel", "J_meV": 0.14}, {"pair": "Cr–Cr", "distance_Å": 9.4, "neighbours": 2, "spins": "opposed", "J_meV": -0.02}]}, "ground_state": {"method": "r²SCAN+U", "program": "dft", "energy_above_hull_meV_per_atom": 109, "magnetic_order": "antiferromagnetic"}, "notes_on_the_results": {"notes": ["They are fitted to E = −Σ J e·e over pairs of unit vectors, so a positive J favours parallel spins. There are 5 couplings, out to 9.4 Å, which take in those of longer bonds. The fit has no separate term for 4 bonds within that reach, the shortest at 6.63 Å, so their couplings are either missing or taken in by others. The fit misses the energies by 0.01 meV per spin, where those energies span 3.5 meV per spin.", "All of one atom's couplings add up to: Cr +3.12 meV. In such a sum each counts as positive where it favours this order. In the model, parallel spins lie 1.0 meV per spin above this order, with the structure held.", "In the model this order is stable against every small turn, so no spiral, canting or other order lies lower.", "The remaining notes are on the crystal's structure and ground state.", "In our tests on oxides of tetravalent or pentavalent Cr, so narrow a gap in r²SCAN with a U was typically a quarter of HSE06's. So it may be several times too narrow, though the only one that we could set against measurement was too wide."]}, "run_times": {"this_property": ["r²SCAN+U single point, 12 runs (36 atoms, spin-polarised): from 26 s (75 k-points) to 43 s (54 k-points) on 16 vCPUs (AMD EPYC), summing to 7.2 min.", "r²SCAN+U single point, 2 runs (18 atoms, 100 k-points, spin-polarised): 34 to 45 s each on 4 vCPUs (AMD EPYC).", "UppASD, classical Heisenberg Monte Carlo temperature scan with the model's ground state and spin waves (4 spins and 32 couplings per cell, supercells of some thousands of spins): 29 s on 16 vCPUs (AMD EPYC).", "Together these used 2.1 vCPU-hours."]}}